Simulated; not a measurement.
{"formula": "AgMg3(CO3)4", "space_group": "C2", "property": "altermagnetism and spin splitting", "method": {"name": "r²SCAN", "program": "dft", "known_error": "Its classing of a given order agreed with a second analysis for all 137 antiferromagnets in our tests, so it is as sure as the calculated order and structure."}, "notes": ["These values belong to the calculated collinear order, which may well not be the real one, and another order would have others.", "The remaining notes are on the crystal's structure and ground state.", "r²SCAN can choose the wrong magnetic order, or give one to a crystal that really has none."], "caution": "The crystal's structure or ground state is in some doubt; see the notes after the results.", "structure": {"cell": {"a": 7.504, "b": 9.54, "c": 6.069, "beta": 111.6}, "sites": [["Ag", "2a", 0, 0, 0], ["Mg", "2a", 0, 0.4223, 0], ["Mg", "4c", 0.227, 0.7393, 0.5423], ["C", "2b", 0, 0.0073, 0.5], ["C", "2b", 0, 0.4666, 0.5], ["C", "4c", 0.229, 0.697, 0.0447], ["O", "2b", 0, 0.6012, 0.5], ["O", "2b", 0, 0.8742, 0.5], ["O", "4c", 0.0676, 0.3993, 0.3648], ["O", "4c", 0.0816, 0.0755, 0.3805], ["O", "4c", 0.1783, 0.7609, 0.194], ["O", "4c", 0.2044, 0.2629, 0.0923], ["O", "4c", 0.2171, 0.561, 0.0286]], "relaxed_in": "r²SCAN", "starting_structure": "a calculated one from the Alexandria database"}, "values": {"is_altermagnet": false, "largest_spin_moment_within_a_sphere_μB": 0.39}, "ground_state": {"method": "r²SCAN", "program": "dft", "energy_above_hull_meV_per_atom": 22, "magnetic_order": "antiferromagnetic", "kind_of_order_is_decided_in_this_method": false}, "notes_on_the_results": {"notes": ["In the calculated order, spins are opposed in 1/3 of the Ag–Ag pairs at 6.07 Å and in none at 7.50 Å. The real crystal's pattern can be another.", "It isn't an altermagnet, since a translation takes one spin's atoms to the other's, which makes the two spins' bands the same at every k-point. None of the orders that were searched is one.", "The remaining notes are on the crystal's structure and ground state.", "The crystal's relaxation began in space group R32 with 20 atoms in the primitive cell, and didn't keep that symmetry.", "The magnetic order is undecided, since the states that were compared may fill their orbitals differently.", "Against the structure on which the magnetic orders were first compared, the lowest one's relaxation shifts atoms by up to 0.26 Å.", "Without a U, the gap in r²SCAN of a compound with moments on an open d shell can be several times too narrow."]}}